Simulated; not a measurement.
{"formula": "Cs2LiYCl6", "space_group": "Fm-3m", "property": "Seebeck coefficient against doping and temperature", "of": {"carriers": "holes"}, "method": {"name": "Boltzmann equation at a constant relaxation time, on r²SCAN's bands with spin–orbit coupling and without rVV10", "program": "The DFT code and BoltzTraP2 26.3.1", "known_error": "In our only tests with gaps over 1 eV in r²SCAN, on three oxides and TiCoSb, whose gaps reach 2.2 eV, it fell short of all 14 measured coefficients, typically by a third."}, "notes": ["BoltzTraP2 interpolated the bands from 33 k-points that symmetry leaves distinct, and misses further points near the edges by about 1 meV.", "Each mass is that of one parabolic band with as many holes and the same conductivity or Seebeck coefficient.", "While one sign of carrier conducts, the coefficient depends on how the relaxation time changes with energy, and not on its length. The second set of values has scattering in proportion to the density of states, which in doped crystals missed measurements by more, nearly always falling short, and sometimes had the wrong sign.", "Doping only moves the Fermi level in the static crystal's bands, which is crude at 10²¹ per cm³. Phonon drag and polarons are left out, and whether the crystal can be so doped or so heated isn't calculated.", "The remaining notes are on the crystal's structure and ground state.", "The gap of a halide in r²SCAN+rVV10 is typically 25 to 35% too narrow, by our tests."], "caution": "Some of these results are doubtful; see the notes after them.", "structure": {"cell": {"a": 10.387}, "sites": [["Cs", "8c", 0.25, 0.25, 0.25], ["Li", "4a", 0, 0, 0], ["Y", "4b", 0.5, 0.5, 0.5], ["Cl", "24e", 0.2474, 0, 0]], "relaxed_in": "r²SCAN+rVV10", "starting_structure": "a measured one from the Crystallography Open Database"}, "values": {"net_doping_per_cm3": [1e+18, 1e+19, 1e+20, 1e+21], "seebeck_coefficient_microvolt_per_K": {"300 K": [729, 531, 335, 147], "600 K": [793, 595, 396, 199], "900 K": [830, 631, 433, 235]}, "seebeck_coefficient_with_scattering_by_density_of_states_microvolt_per_K": {"300 K": [668, 470, 281, 127], "600 K": [760, 562, 364, 172], "900 K": [796, 598, 400, 202]}, "conductivity_over_relaxation_time_1e18_per_ohm_m_s": {"300 K": [0.013, 0.13, 1.3, 12], "600 K": [0.011, 0.11, 1.1, 11], "900 K": [0.0095, 0.095, 0.94, 9.0]}, "fermi_level_below_the_valence_band_top_eV": {"300 K": [-0.15, -0.09, -0.03, 0.05], "600 K": [-0.36, -0.24, -0.12, 0.02], "900 K": [-0.59, -0.41, -0.23, -0.04]}, "conductivity_mass_in_electron_masses": {"300 K": [2.2, 2.2, 2.2, 2.3], "600 K": [2.5, 2.5, 2.5, 2.6], "900 K": [3.0, 3.0, 3.0, 3.1]}, "seebeck_mass_in_electron_masses": {"300 K": [6.2, 6.2, 6.2, 5.9], "600 K": [5.1, 5.1, 5.1, 4.8], "900 K": [4.5, 4.5, 4.5, 4.3]}, "highest_power_factor_over_relaxation_time_1e10_W_per_m_K2_s": {"300 K": 27, "600 K": 43, "900 K": 50}, "doping_at_that_power_factor_per_cm3": {"300 K": 8e+20, "600 K": 1e+21, "900 K": 1e+21}, "seebeck_coefficient_at_that_power_factor_microvolt_per_K": {"300 K": 162, "600 K": 199, "900 K": 235}, "gap_of_these_bands_eV": 5.4}, "ground_state": {"method": "r²SCAN+rVV10", "program": "dft", "energy_above_hull_meV_per_atom": 0, "magnetic_order": "none"}, "notes_on_the_results": {"notes": ["The bands have a gap of 5.40 eV, against a gap of 5.44 eV without spin–orbit coupling.", "Within 0.3 eV of their top, the valence bands have maxima at Γ (one valley, shared by 2 bands), at Γ (one valley, 0.06 eV lower) and at Γ (one valley, shared by 2 bands, 0.18 eV lower).", "The highest power factor is sought among the dopings of 10¹⁷ to 10²¹ per cm³ that give the coefficient the carriers' own sign, and leave the Fermi level within 0.5 eV of the gap. At 600 and 900 K it is still rising at one of those limits."]}, "run_times": {"this_property": ["r²SCAN single point, 2 runs (10 atoms): 5 s (5×5×5 k-mesh) and 6 s (3×3×3 k-mesh) on 4 vCPUs (AMD EPYC).", "r²SCAN single point with band energies, 2 runs (10 atoms, 3×3×3 k-mesh): 5 s (bands at 2 k-points) and 7 s (bands at 20 k-points) on 4 vCPUs (AMD EPYC).", "r²SCAN+SOC single point with band energies (10 atoms, 3×3×3 k-mesh, bands at 10 k-points): 16 s on 4 vCPUs (AMD EPYC).", "r²SCAN+SOC single point with band energies (10 atoms, 3×3×3 k-mesh, bands at 43 k-points): 13 s on 16 vCPUs (AMD EPYC).", "BoltzTraP2, band interpolation and Boltzmann transport (10 atoms, 14 bands, 33 irreducible k-points): 7 s on 4 vCPUs (AMD EPYC).", "BoltzTraP2, band interpolation and search for valleys (10 atoms, 14 bands, 33 irreducible k-points): 3 s on 4 vCPUs (AMD EPYC).", "Together these used 6.7 vCPU-minutes."]}}